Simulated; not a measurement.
{"formula": "Y3BiO6", "space_group": "R-3", "property": "relaxed structure and formation energy", "method": {"name": "r²SCAN", "program": "dft", "known_error": "On oxides and halides in our tests, it missed measured formation enthalpies by 0.07 eV per atom and volumes by 1% on average. Its competing phases and elements may have used one too. Put on one zero, their energies agreed within 0.13 meV per atom in nine of ten, but about one magnetic run in fifty ended in another state."}, "notes": ["A learned potential took the relaxation's first steps, and DFT finished it. No distortion of lower symmetry was looked for, except any that an order of spins or orbitals brings, so the crystal may be unstable against one.", "The values with spin–orbit coupling rest on a further run, with no atom moved. All the others leave it out. In our tests on four compounds of Pb, formation energies lay 0.12 eV per atom below measured enthalpies on average without the coupling, and 0.03 below with it.", "The hull is built from a list of measured and predicted phases of these elements, in the same method. Most of those were relaxed by a learned potential and then loosely by DFT, which in a few left the potential's cell as it was.", "In our tests the cohesive energies of 22 transition metals missed by 0.4 eV per atom on average, and a compound carries its elements' errors in proportion.", "Without spin–orbit coupling, which lowers free atoms of Tl, Pb, Bi and Po, the cohesive energy is too high.", "A label such as Bi1 counts that element's sites, in the structure's order.", "The formation energy is relative to hcp Y (ferromagnetic in r²SCAN, unlike the real metal; the moments lower that metal by about 40 meV per Y atom), rhombohedral Bi and O₂ molecules.", "Our list of phases has no other structure of this formula, so none was compared.", "With spin–orbit coupling a gap in r²SCAN is usually too narrow, so it needn't be nearer the real one than the gap without."], "structure": {"cell": {"a": 9.685, "c": 11.482}, "sites": [["Y", "18f", 0.0384, 0.2647, 0.2102], ["Bi", "3a", 0, 0, 0], ["Bi", "3b", 0, 0, 0.5], ["O", "18f", 0.023, 0.2253, 0.4017], ["O", "18f", 0.028, 0.1892, 0.8623]], "relaxed_in": "r²SCAN", "before_relaxation": {"source": "a calculated one from the Alexandria database", "space_group": "R-3", "cell": {"a": 9.775, "c": 11.567}, "sites": [["Y", "18f", 0.0385, 0.2645, 0.2102], ["Bi", "3a", 0, 0, 0], ["Bi", "3b", 0, 0, 0.5], ["O", "18f", 0.0235, 0.2254, 0.4017], ["O", "18f", 0.028, 0.1892, 0.8623]]}}, "values": {"formation_energy_eV_per_atom": -3.145, "energy_above_hull_meV_per_atom": 90, "cohesive_energy_eV_per_atom": 6.31, "band_gap_eV": 3.15, "gap_is_direct": false, "least_direct_gap_eV": 3.16, "density_g_per_cm3": 6.11, "volume_Å3_per_atom": 15.55, "magnetic_order": "none", "formation_energy_with_spin_orbit_eV_per_atom": -3.095, "band_gap_with_spin_orbit_eV": 2.73, "least_direct_gap_with_spin_orbit_eV": 2.73, "dimensions_of_bonding": 3, "is_polar": false, "nearest_neighbours_Å": {"Y–O": 2.22, "Bi–O": 2.33}, "neighbours": {"Y": "6 O at 2.22 to 2.40 Å", "Bi1": "6 O at 2.33 Å [BiO₆ octahedron, angles 79 to 101°]", "Bi2": "6 O at 2.37 Å [BiO₆ octahedron, angles 81 to 99°]", "O1": "3 Y (1 at 2.22, 1 at 2.36 and 1 at 2.40 Å) and 1 Bi at 2.37 Å", "O2": "3 Y (1 at 2.27, 1 at 2.29 and 1 at 2.30 Å) and 1 Bi at 2.33 Å"}, "shortest_distances_of_other_pairs_Å": {"Y–Bi": 3.4, "Y–Y": 3.55}, "lowest_mixture_of_other_formulas": [{"formula": "Y2O3", "space_group": "Ia-3", "share_of_atoms": 0.6, "formation_energy_eV_per_atom": -3.871, "structure_is_from": "the Materials Project"}, {"formula": "Y3Bi5O12", "space_group": "I-43m", "share_of_atoms": 0.4, "formation_energy_eV_per_atom": -2.28, "structure_is_by_analogy": true}], "energy_above_that_mixture_meV_per_atom": 90}, "notes_on_the_results": {"notes": ["Through its 6 O, Y shares edges with 4 Y and 2 Bi, and corners with 4 Y (Y–O–Y 129 to 130°) and 2 Bi. Through its 6 O, each Bi shares edges with 6 Y, and corners with 6 Y.", "No moments survive from a start with parallel spins.", "The band gap is indirect, from a point near k = (0.04, 0.02, 0.9) to the zone-boundary point k = (0.5, 0.5, 0). The least direct gap lies at the zone-boundary point k = (0.5, 0.5, 0). Here k is in the reciprocal axes of the conventional cell.", "Without spin–orbit coupling, a wide gap in r²SCAN of an oxide of Bi is typically within about 10% of the measured edge of absorption."]}, "run_times": {"relaxation_and_ground_state": ["The learned potential PET-MAD, first guess at the structure, which DFT may not use (20 atoms): 12 s on 4 vCPUs (AMD EPYC).", "r²SCAN single point, 2 runs (20 atoms): 8 s (3×3×3 k-mesh) and 18 s (32 k-points, spin-polarised) on 4 vCPUs.", "r²SCAN single point (20 atoms, 128 k-points): 6 s on 16 vCPUs (AMD EPYC).", "r²SCAN relaxation (20 atoms, 32 k-points, 5 steps): 11 s on 4 vCPUs (Intel Xeon 6975P-C).", "r²SCAN single point with band energies, 2 runs (20 atoms, 32 k-points): 8 s (bands at 55 k-points) and 10 s (bands at 68 k-points) on 16 vCPUs (AMD EPYC).", "r²SCAN single point with band energies (20 atoms, 32 k-points, bands at 19 k-points): 10 s on 4 vCPUs (AMD EPYC).", "r²SCAN+SOC single point with band energies, 2 runs (20 atoms, 3×3×3 k-mesh): 9 s (with a search for the band edges over many further k-points) and 11 s (bands at 11 k-points) on 16 vCPUs (AMD EPYC).", "Together these used 16 vCPU-minutes."]}}